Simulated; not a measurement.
{"formula": "SrBi4Fe5O15", "space_group": "P1", "property": "refractive index and optical absorption", "method": {"name": "r²SCAN+U by independent particles, moved to HSE06's gap, without excitons, local fields, phonons or spin–orbit coupling", "program": "dft", "known_error": "We have no test on magnets, and in our tests on 54 other crystals with direct gaps over 1.2 eV, it missed the refractive index measured below the gap by 3% on average."}, "notes": ["HSE06 can hold up moments and open a false gap in a compound that is really a metal, as many with one d electron or a mixed valence are.", "The onsets share the error of HSE06's gap. In our tests on 44 magnetic insulators of 3d metals, HSE06 missed the measured gap, mostly an edge of absorption, by 0.7 eV on average, and was usually too wide.", "Coordinates of k are in the reciprocal axes of the conventional cell.", "The remaining notes are on the crystal's structure and ground state.", "In our tests on oxides, the gap in r²SCAN with a U missed measured ones by 0.5 eV on average, and was about as often too wide as too narrow.", "r²SCAN+U can choose the wrong magnetic order, or give one to a crystal that really has none."], "caution": "Some of these results are doubtful; see the notes after them.", "values": {"refractive_index_at_long_wavelengths": 2.54, "electronic_permittivity": 6.47, "refractive_index_at_589_nm": 2.17, "refractive_index_at_589_nm_by_polarisation": {"at 37° from b": 2.04, "at 17° from a": 2.13, "at 7° from c": 2.34}, "birefringence_at_long_wavelengths": 0.329, "birefringence_at_589_nm": 0.293, "abbe_number": null, "onset_of_direct_absorption_at_1_per_μm_eV": 1.18, "onset_above_band_gap_eV": 0.11, "onset_of_direct_absorption_at_10_per_μm_eV": 1.8, "direct_absorption_at_589_nm_per_μm": 8.5, "efficiency_of_an_ideal_solar_cell_0.5_μm_thick_by_direct_absorption_percent": 29.0}, "structure": {"cell": {"a": 5.346, "b": 7.036, "c": 9.986, "alpha": 113.95, "beta": 102.93, "gamma": 91.6}, "sites": [["Sr", "1a", 0.0057, -0.0076, 0.0233], ["Bi", "1a", 0.2543, 0.798, 0.4465], ["Bi", "1a", 0.452, 0.5977, 0.8583], ["Bi", "1a", 0.6413, 0.3804, 0.2525], ["Bi", "1a", 0.8501, 0.1722, 0.646], ["Fe", "1a", 0.181, 0.287, 0.4118], ["Fe", "1a", 0.3929, 0.0927, 0.8195], ["Fe", "1a", 0.5696, 0.9025, 0.2094], ["Fe", "1a", 0.7805, 0.6878, 0.6175], ["Fe", "1a", 0.9852, 0.4941, 1.0217], ["O", "1a", 0.0187, 0.3988, 0.1704], ["O", "1a", 0.0593, 0.9148, 0.6669], ["O", "1a", 0.1462, 0.302, 0.87], ["O", "1a", 0.2263, 0.1839, 0.5588], ["O", "1a", 0.2712, 0.7133, 0.0786], ["O", "1a", 0.3691, 0.123, 0.2647], ["O", "1a", 0.4468, 0.5268, 0.4688], ["O", "1a", 0.4744, -0.0159, 0.9614], ["O", "1a", 0.5606, 0.9238, 0.6603], ["O", "1a", 0.6236, 0.8388, 0.3798], ["O", "1a", 0.657, 0.3255, 0.8697], ["O", "1a", 0.7485, 0.7151, 0.0731], ["O", "1a", 0.8219, 0.636, 0.7882], ["O", "1a", 0.8452, 0.1138, 0.2631], ["O", "1a", 0.9403, 0.5027, 0.4647]], "relaxed_in": "r²SCAN+U (U = 2.5 eV on Fe)", "starting_structure": "a calculated one from the Materials Project"}, "ground_state": {"method": "r²SCAN+U", "program": "dft", "energy_above_hull_meV_per_atom": 37, "magnetic_order": "ferrimagnetic"}, "notes_on_the_results": {"notes": ["Every transition is moved up by 0.70 eV, which makes the least direct gap 1.16 eV, as in HSE06. The band gap in HSE06 is 1.07 eV, and without phonons nothing is absorbed between the two. The calculated cell is nearly 5 copies of a smaller one, whose bands it folds together, so the least direct gap here may be an indirect gap of that smaller cell.", "The transition across r²SCAN+U's least direct gap, at a point near k = (0.51, 0.45, −0.53) in this cell's folded zone, is weak: its Kane energy 2|p|²/m is 0.06 eV, as a mean over polarisations. The first transition at that point whose mean Kane energy is 1 eV or more lies 3.05 eV higher.", "The polarisations' onsets lie close together: their spread, from where one reaches 1 per μm to where all do, is 0.08 eV.", "Up to 8 eV, the mean ε₂, smoothed by 0.1 eV, has peaks of 2.8 at 1.7 eV and 6.4 at 7.5 eV.", "Light of 589 nm lies above the direct gap, so the index there is the real part of a complex one, which we haven't tested and which can change fast with the wavelength. The mean index doesn't rise from 656 nm to 486, where it is 2.46 and 2.38, so it has no Abbe number.", "Sunlight (AM1.5G) offers 44.9 mA/cm² above the band gap of 1.07 eV, of which a film 500 nm thick on a mirror, with no reflection at its front, absorbs 40.6 by direct transitions. With only the radiative loss of a perfect absorber with that gap, a film's efficiency would be 29.0%. That is as uncertain as the absorption near the edge.", "The shift exceeds the gap that it corrects, so the strength of the absorption near the edge is uncertain. Where that absorption is strong, the index is uncertain too, even at long wavelengths. In a magnet one shift for all transitions is crude, and those within an ion's own shell, which colour many such crystals, are missing. If p, d or f levels of Bi form a band edge, spin–orbit coupling mixes them, which can brighten a weak or forbidden transition, though not one that parity forbids.", "The remaining notes are on the crystal's structure and ground state.", "The crystal's relaxation moved far from the starting structure."]}, "run_times": {"this_property": ["HSE06 single point with band energies (25 atoms, 24 k-points, bands at 6 k-points, spin-polarised): 2.1 min on 16 vCPUs (AMD EPYC).", "r²SCAN+U single point with independent-particle optics (25 atoms, 144 k-points, 225 bands, k·p interpolation between the k-points, spin-polarised): 4.7 min on 16 vCPUs (AMD EPYC).", "r²SCAN+U single point with independent-particle optics (25 atoms, 144 k-points, 1 k-point for the optics, 59 empty bands, spin-polarised): 3.1 min on 16 vCPUs (AMD EPYC).", "Together these used 2.6 vCPU-hours."]}}